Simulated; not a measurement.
{"formula": "Sr5Ga2Sn5", "space_group": "C2/m", "property": "plasma frequency and Fermi velocity", "method": {"name": "r²SCAN", "program": "The DFT code and BoltzTraP2 26.3.1", "known_error": "In our tests on 28 metals, its plasma frequencies missed the measured ones by 13% in the median and were mostly too high, most of all in the magnets Fe and FeSn, at 1.7 and 2.6 times the measured."}, "notes": ["BoltzTraP2 interpolated the bands from 148 irreducible k-points. The sums over the Fermi surface are at 300 K, without spin–orbit coupling. The plasma frequency is Drude's, unscreened. All electrons are taken to have one mean free path λ, which isn't calculated. Correlations that make electrons heavier are left out."], "values": {"plasma_frequency_eV": 2.63, "rms_fermi_velocity_1e5_m_per_s": 4.48, "resistivity_times_mean_free_path_1e-16_ohm_m2": 35.6, "lowest_plasma_frequency_eV": 1.07, "highest_plasma_frequency_eV": 3.99, "resistivity_times_mean_free_path_along_best_axis_1e-16_ohm_m2": 17.3, "resistivity_times_mean_free_path_along_worst_axis_1e-16_ohm_m2": 150}, "structure": {"cell": {"a": 17.474, "b": 4.316, "c": 12.883, "beta": 127.11}, "sites": [["Sr", "2a", 0, 0, 0], ["Sr", "4i", 0.31, 0, 0.4163], ["Sr", "4i", 0.3808, 0, 0.1848], ["Ga", "4i", 0.3785, 0, 0.7447], ["Sn", "2c", 0, 0, 0.5], ["Sn", "4i", 0.0722, 0, 0.3216], ["Sn", "4i", 0.2976, 0, 0.8636]], "relaxed_in": "r²SCAN", "starting_structure": "a calculated one from the Alexandria database"}, "ground_state": {"method": "r²SCAN", "program": "dft", "energy_above_hull_meV_per_atom": 95, "magnetic_order": "none"}, "notes_on_the_results": {"notes": ["The plasma frequency is 3.99 eV along b, 1.93 at 10° from the normal to the bc plane and 1.07 at 10° from c, with a root mean square of 2.63. On their own k-mesh, these sums have 0.43 states per eV and atom at the Fermi level.", "The resistivity times λ is 17.3 × 10⁻¹⁶ Ω m² along b, 50.0 at 8° from the normal to the bc plane and 150 at 8° from c, with a harmonic mean of 35.6."]}, "run_times": {"this_property": ["r²SCAN single point with band energies, 3 runs (12 atoms, 120 k-points): from 12 s (bands at 62 k-points) to 29 s (bands at 320 k-points) on 16 vCPUs (AMD EPYC), summing to 61 s.", "BoltzTraP2, band interpolation and Boltzmann transport, 2 runs (12 atoms, 6 bands): 4 s (62 irreducible k-points) and 4 s (148 irreducible k-points) on 4 vCPUs (AMD EPYC).", "Together these used 17 vCPU-minutes."]}}